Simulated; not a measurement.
{"formula": "Ca2NiN2", "space_group": "I4/mmm", "property": "phonon spectrum", "method": {"name": "harmonic phonons by finite displacements in r²SCAN", "program": "The DFT code for the forces and phonopy 4.13 for the dynamical matrices, with our own scripts for the force constants, their interpolation and the sums", "known_error": "In our tests of r²SCAN on magnetic insulators, mostly with a U, the highest optical frequency at Γ, without any longitudinal shift, was typically 1% from the measured one and at worst 35% (17 crystals), and the entropy, which lacks the spins' part, up to 22% too low (4). Those tests had phonopy's usual interpolation, and not this one, which hasn't been tested against measurement. It's least sure for the softest sound waves, which it can make too stiff or too soft, and so for the displacements, above all in layers, chains or molecules."}, "notes": ["The force constants are from frozen waves at 5 distinct wavevectors, on a superlattice that is at least 7 Å across.", "Its magnetic state has less symmetry than its space group, as has any distortion that comes with it, which can split modes, and where it makes two kinds of one named point, the softer is listed.", "The LO–TO splitting is from Born charges and ε∞ found by perturbation theory with PBEsol+U, on the crystal as relaxed in PBEsol+U, with a U of 6.2 eV on Ni, so the longitudinal modes and the highest frequency are less sure than the rest.", "The optical frequencies at Γ are without the shift of the longitudinal modes.", "On a superlattice under 10 Å across the displacements may be off by 5% or more, since it has few of the long waves on which they rest.", "The sums over the modes are given whether or not the crystal survives to each temperature, and leave out anharmonicity, thermal expansion and the spins' part.", "An instability between the calculated wavevectors could be missed, as could a weak one to a uniform strain.", "The Debye temperature is that of a Debye spectrum with the same mean frequency, and can lie far from the usual one, which rests on the sound waves.", "Wavevectors q are in the reciprocal axes of the conventional cell.", "The remaining notes are on the crystal's structure and ground state.", "r²SCAN can choose the wrong magnetic order, or give one to a crystal that really has none."], "caution": "The crystal's structure or ground state is in some doubt; see the notes after the results.", "structure": {"cell": {"a": 3.558, "c": 12.069}, "sites": [["Ca", "4e", 0, 0, 0.3476], ["Ni", "2a", 0, 0, 0], ["N", "4e", 0, 0, 0.1444]], "relaxed_in": "r²SCAN", "starting_structure": "a measured one from the Crystallography Open Database"}, "values": {"has_imaginary_modes": false, "highest_frequency_cm-1": 835, "optical_frequencies_at_gamma_cm-1": [172, 172, 193, 193, 230, 262, 290, 292, 322, 331, 739, 761], "highest_longitudinal_frequency_at_gamma_cm-1": 835, "frequencies_at_zone_boundary_cm-1": {"q = (0, 0, 1)": [83, 83, 103, 106, 186, 215, 215, 226, 242, 280, 285, 338, 340, 772, 827], "q = (1/2, 1/2, 0)": [129, 139, 145, 205, 210, 218, 222, 260, 264, 316, 328, 351, 375, 712, 752], "q = (1/2, 0, 1/2)": [138, 149, 168, 174, 178, 180, 204, 269, 291, 293, 343, 400, 400, 732, 764]}, "dispersion_cm-1": {"(ζ, 0, 0)": {"ζ = 0": [0, 0, 0, 172, 172, 193, 215, 230, 262, 290, 292, 326, 445, 739, 761], "ζ = 1/4*": [79, 95, 136, 181, 187, 194, 218, 249, 254, 292, 332, 340, 438, 743, 749], "ζ = 1/2*": [148, 149, 149, 173, 179, 185, 208, 269, 292, 294, 342, 392, 407, 733, 762], "ζ = 3/4*": [127, 128, 138, 154, 193, 204, 205, 228, 266, 287, 341, 354, 364, 745, 799], "ζ = 1": [83, 83, 103, 106, 186, 215, 215, 226, 242, 280, 285, 338, 340, 772, 827]}, "(ζ, ζ, 0)": {"ζ = 0": [0, 0, 0, 172, 172, 193, 214, 230, 262, 290, 292, 331, 442, 739, 761], "ζ = 1/8*": [56, 74, 104, 179, 193, 198, 211, 234, 255, 302, 308, 336, 435, 741, 754], "ζ = 1/4*": [105, 117, 154, 181, 209, 216, 227, 243, 249, 317, 336, 342, 414, 737, 746], "ζ = 3/8*": [129, 138, 148, 189, 217, 222, 233, 252, 260, 316, 340, 350, 386, 720, 752], "ζ = 1/2": [130, 141, 149, 205, 212, 218, 222, 260, 264, 312, 336, 352, 373, 713, 754]}, "(0, 0, ζ)": {"ζ = 0": [0, 0, 0, 172, 172, 193, 193, 262, 290, 291, 292, 322, 331, 761, 835], "ζ = 1/4*": [22, 23, 57, 161, 161, 200, 200, 259, 286, 288, 291, 325, 333, 762, 834], "ζ = 1/2*": [44, 46, 111, 141, 141, 208, 209, 252, 270, 284, 289, 331, 336, 766, 831], "ζ = 3/4*": [67, 69, 119, 120, 158, 213, 214, 244, 247, 281, 286, 336, 339, 770, 828], "ζ = 1": [83, 83, 103, 106, 186, 215, 215, 226, 242, 280, 285, 338, 340, 772, 827]}}, "density_of_states": {"bin_width_cm-1": 50, "percent_of_modes": [0, 2, 14, 20, 14, 14, 12, 9, 2, 0, 0, 0, 0, 0, 6, 6, 1]}, "mean_frequency_cm-1": 306, "mean_frequency_by_element_cm-1": {"Ca": 213, "Ni": 217, "N": 444}, "debye_temperature_of_the_mean_frequency_K": 587, "widest_gap_cm-1": 264, "branch_groups": [{"branches": 13, "range_cm-1": [0, 448], "kinetic_energy_percent": {"Ca": 46, "N": 33, "Ni": 21}}, {"branches": 2, "range_cm-1": [712, 835], "kinetic_energy_percent": {"N": 86, "Ni": 14}}], "zero_point_energy_meV_per_atom": 56.9, "vibrational_free_energy_meV_per_atom": {"50 K": 57, "100 K": 55, "200 K": 45, "298 K": 27, "600 K": -69, "1000 K": -252}, "vibrational_entropy_J_per_K_mol_atoms": {"50 K": 0.9, "100 K": 4.9, "200 K": 14.4, "298 K": 22.0, "600 K": 37.5, "1000 K": 49.8}, "isochoric_heat_capacity_J_per_K_mol_atoms": {"50 K": 2.7, "100 K": 9.6, "200 K": 17.3, "298 K": 20.4, "600 K": 23.5, "1000 K": 24.4}, "isochoric_specific_heat_at_298_K_J_per_g_K": 0.612, "mean_on_site_force_constant_N_per_m": {"Ca": 115, "Ni": 276, "N": 196}, "rms_displacement_along_one_axis_at_298_K_Å": {"Ca": 0.077, "Ni": 0.077, "N": 0.082}, "rms_displacement_along_one_axis_at_0_K_Å": {"Ca": 0.047, "Ni": 0.042, "N": 0.059}, "rms_displacement_by_axis_at_298_K_Å": {"Ca": {"c": 0.078, "perpendicular to c": 0.076}, "Ni": {"c": 0.068, "perpendicular to c": 0.081}, "N": {"c": 0.074, "perpendicular to c": 0.086}}}, "ground_state": {"method": "r²SCAN", "program": "dft", "energy_above_hull_meV_per_atom": 0, "magnetic_order": "antiferromagnetic"}, "notes_on_the_results": {"notes": ["For the interpolation, each force constant, apart from the dipoles' part, which is summed by Ewald's method, is shared among its pair's periodic images, with weights that fall as the seventh power of their distance, and the shares are then adjusted to meet Born and Huang's conditions of rotational invariance and zero stress. That leaves the modes at the superlattice's own wavevectors as they were calculated.", "The zone's boundary is listed only where a wave doubles the cell. The softest mode there has 76% of its kinetic energy on Ca and 24% on N, and moves the atoms mostly perpendicular to c.", "The forces are those of its calculated antiferromagnetic order at 0 K.", "The dispersion's lines are in the reciprocal axes of the conventional cell, and run from Γ up to the wave that doubles the primitive cell. A point with * is interpolated, which is least sure for the lowest branches, and can make a real mode imaginary, or an imaginary one real. At ζ = 0 the longitudinal modes have their shift for that direction. On a superlattice under 10 Å across, a low mode with * can be off by half or more, as one was in our test of HfVGe. The moments make some equivalent directions unlike. Each line is only one of those, and its indices don't say which.", "The remaining notes are on the crystal's structure and ground state.", "Without a U, the gap in r²SCAN of a compound with moments on an open d shell can be several times too narrow."]}, "run_times": {"this_property": ["r²SCAN single point, 25 runs (spin-polarised): from 16 s (10 atoms, 384 k-points) to 53 s (20 atoms, 192 k-points) on 16 vCPUs (AMD EPYC), summing to 15 min.", "PBEsol+U single point, 2 runs (10 atoms, spin-polarised): 8 s (75 k-points) and 12 s (256 k-points) on 4 vCPUs (AMD EPYC).", "PBEsol+U relaxation (10 atoms, 75 k-points, spin-polarised, 6 steps): 12 s on 4 vCPUs (AMD EPYC).", "PBEsol+U single point with band energies (10 atoms, 256 k-points, bands at 166 k-points, spin-polarised): 17 s on 16 vCPUs (AMD EPYC).", "PBEsol+U single point with band energies, 2 runs (10 atoms, 256 k-points, spin-polarised): 12 s (bands at 8 k-points) and 15 s (bands at 29 k-points) on 4 vCPUs (AMD EPYC).", "PBEsol+U DFPT permittivity and Born charges with their ground state (10 atoms, 160 k-points, 320-point k-mesh for the field's response in a reduced basis, 1,440-point k-mesh for the sum of the electric susceptibility, spin-polarised): 3.0 min on 16 vCPUs (AMD EPYC).", "phonopy, phonon spectrum and thermal properties from given force constants (5 atoms): 2 s on 4 vCPUs (Intel Xeon).", "phonopy, phonon spectrum and thermal properties from given force constants (5 atoms): 8 s on 1 vCPU (Intel Xeon).", "phonopy, phonon density of states from given force constants (5 atoms): 3 s on 1 vCPU (Intel Xeon).", "phonopy, phonon dispersion from given force constants (5 atoms): 1 s on 1 vCPU (Intel Xeon).", "Together these used 4.9 vCPU-hours."]}}